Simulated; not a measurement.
{"formula": "K2Se2O7", "space_group": "C2/c", "property": "spin–orbit splittings at the band edges", "method": {"name": "r²SCAN with spin–orbit coupling", "program": "dft", "known_error": "In our tests on 11 semiconductors with no atom heavier than tellurium, r²SCAN's split-off energies were typically 5% under the measured ones (in Carrier and Wei, arXiv:cond-mat/0403409), while its gaps are usually too narrow, and its spin splittings have had only one test against measurement (Sakano et al., arXiv:1205.3005)."}, "notes": ["The bands, and so the gap, were made self-consistent with spin–orbit coupling, with no atom moved.", "The crystal has an inversion, which with time reversal keeps every level twofold, so no band's spins are split.", "Coordinates of k are in the reciprocal axes of the conventional cell.", "The remaining notes are on the crystal's structure and ground state.", "The gap in r²SCAN is typically 20 to 30% too narrow, by our tests."], "caution": "The crystal's structure or ground state is in some doubt; see the notes after the results.", "structure": {"cell": {"a": 12.833, "b": 7.536, "c": 7.499, "beta": 93.84}, "sites": [["K", "8f", 0.1454, 0.1469, 0.3668], ["Se", "8f", 0.1064, 0.321, 0.8717], ["O", "4e", 0, 0.5655, 0.25], ["O", "8f", 0.0557, 0.1988, 0.0216], ["O", "8f", 0.1632, 0.2001, 0.7279], ["O", "8f", 0.174, 0.4889, 0.9462]], "relaxed_in": "r²SCAN", "starting_structure": "a calculated one from the Materials Project"}, "values": {"r²SCAN_gap_without_the_coupling_eV": 4.03, "r²SCAN_gap_with_the_coupling_eV": 4.03, "valence_top_at": "near k = (0.25, 0.46, 0.04)", "conduction_bottom_at": "Γ", "valence_spin_splitting_meV": 0, "valence_spin_splitting_coefficient_α_eV_Å": 0, "conduction_spin_splitting_meV": 0, "conduction_spin_splitting_coefficient_α_eV_Å": 0}, "ground_state": {"method": "r²SCAN", "program": "dft", "energy_above_hull_meV_per_atom": 0, "magnetic_order": "none"}, "notes_on_the_results": {"notes": ["Without the coupling, neither edge is a threefold level that lies clear of the other bands, so no split-off energy is given.", "The remaining notes are on the crystal's structure and ground state.", "Learned potentials relaxed some other structures of this formula and put them higher, and DFT didn't calculate them, so one may still be lower."]}, "run_times": {"this_property": ["r²SCAN+SOC single point with band energies (22 atoms, 3×3×3 k-mesh, with a search for the band edges over many further k-points): 18 s on 16 vCPUs (AMD EPYC)."]}}